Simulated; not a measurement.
{"formula": "NaAg2RuBr8", "space_group": "P2/m", "property": "magnetic ground state among collinear orders", "method": {"name": "r²SCAN+rVV10", "program": "dft", "known_error": "On oxides and halides that come out as metals without a U in our tests, it told rightly whether a magnet has a net moment or is an antiferromagnet in 25 of 44, and gave moments to 32 of 38 that have no magnetic order. Its competing phases and elements may have used any of our builds. Put on one zero, their energies agreed within 0.13 meV per atom in nine of ten, but about one magnetic run in fifty ended in another state."}, "notes": ["The moments are spins alone, and a site's is that within a sphere whose radius is about 0.4 of its atom's shortest bond. That holds only a third to three quarters of a 4d or 5d ion's spin.", "A label such as Br2 counts that element's sites, in the structure's order.", "Without a U, r²SCAN+rVV10 can turn an insulating oxide or halide with moments into a metal.", "r²SCAN+rVV10 can give a metal moments that are too large, or that the real one lacks, and can choose the wrong order."], "caution": "Some of these results are doubtful; see the notes after them.", "values": {"magnetic_order": "antiferromagnetic", "kind_of_order_is_decided_in_this_method": true, "net_moment_μB_per_formula_unit": 0.0, "site_moments_μB": {"Ag": [0.14, -0.14], "Ru": [1.27, -1.27], "Br2": [0.1, -0.1], "Br3": [0.05, -0.05]}, "list_of_orders": [{"order": "the ground state's order (spins opposed in all of the Ru–Ru pairs at 6.39 Å, none at 6.81 Å and all at 8.00 Å)", "energy_meV_per_magnetic_atom": -7.2}, {"order": "spins opposed in all of the Ru–Ru pairs at 6.39 Å, none at 6.81 Å and none at 8.00 Å", "energy_meV_per_magnetic_atom": -2.1}, {"order": "parallel spins", "energy_meV_per_magnetic_atom": 0}, {"order": "spins opposed in none of the Ru–Ru pairs at 6.39 Å, all at 6.81 Å and none at 8.00 Å", "energy_meV_per_magnetic_atom": 6.1}]}, "structure": {"cell": {"a": 6.423, "b": 7.982, "c": 6.822, "beta": 113.11}, "sites": [["Na", "1a", 0, 0, 0], ["Ag", "2k", 0, 0.2355, 0.5], ["Ru", "1b", 0, 0.5, 0], ["Br", "2m", 0.2695, 0, 0.7475], ["Br", "2n", 0.2198, 0.5, 0.7688], ["Br", "4o", 0.2593, 0.2842, 0.2323]], "relaxed_in": "r²SCAN+rVV10", "starting_structure": "a calculated one from the Alexandria database"}, "ground_state": {"method": "r²SCAN+rVV10", "program": "dft", "energy_above_hull_meV_per_atom": 10}, "notes_on_the_results": {"notes": ["By their coarse meshes of k-points, the list's energies can be several meV off.", "Spins are opposed in all of the Ru–Ru pairs at 6.42 Å and in none at 6.82 Å. The spins form alternating (110) layers, 4.7 Å apart.", "This is the lowest state found from 23 collinear starts. The list's distances and energies, per Ru, are from rougher runs with fewer k-points, on the structure relaxed from parallel spins. With the two compared states relaxed and with the full k-points, this state lies 11.0 meV per Ru below parallel spins. The list leaves out further states, from +10.3 up.", "The ground state leaves out spin–orbit coupling, which is strong on Ru, and can change or remove the moments, and with them the order and any gap."]}}